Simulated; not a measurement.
{"formula": "Mg2CoCl6", "space_group": "P-31m", "property": "refractive index and optical absorption", "method": {"name": "r²SCAN+U+rVV10 by independent particles, moved to HSE06's gap, without excitons, local fields, phonons or spin–orbit coupling", "program": "dft", "known_error": "We have no test on magnets, and in our tests on 54 other crystals with direct gaps over 1.2 eV, it missed the refractive index measured below the gap by 3% on average."}, "notes": ["In a magnet one shift for all transitions is crude, and those within an ion's own shell, which colour many such crystals, are missing. Local fields would lower the index and the absorption most for light polarised perpendicular to its layers. In our tests on four layered semiconductors, that index less the one within the layers was 0.2 to 0.6 too high, so a large birefringence may be half the real one, and a small one many times too small or of the wrong sign.", "The onsets share the error of HSE06's gap. In our tests on 44 magnetic insulators of 3d metals, HSE06 missed the measured gap, mostly an edge of absorption, by 0.7 eV on average, and was usually too wide.", "The remaining notes are on the crystal's structure and ground state.", "In our tests on five chlorides and bromides, the gap in r²SCAN with a U was up to 1.5 eV too narrow.", "r²SCAN+U+rVV10 can choose the wrong magnetic order, or give one to a crystal that really has none."], "structure": {"cell": {"a": 6.231, "c": 5.799}, "sites": [["Mg", "2c", "1/3", "2/3", 0], ["Co", "1a", 0, 0, 0], ["Cl", "6k", 0.3292, 0, 0.2341]], "relaxed_in": "r²SCAN+U+rVV10 (U = 2.3 eV on Co)", "starting_structure": "a calculated one from the Alexandria database"}, "values": {"refractive_index_at_long_wavelengths": 1.75, "electronic_permittivity": 3.07, "refractive_index_at_589_nm": 1.78, "refractive_index_at_589_nm_by_polarisation": {"across c": 1.79, "along c": 1.75}, "birefringence_at_long_wavelengths": 0.034, "birefringence_at_589_nm": 0.037, "abbe_number": 46, "onset_of_direct_absorption_at_1_per_μm_eV": 4.62, "onset_above_band_gap_eV": 0.08, "onset_of_direct_absorption_at_10_per_μm_eV": 5.34, "direct_absorption_at_589_nm_per_μm": 0, "efficiency_of_an_ideal_solar_cell_0.5_μm_thick_by_direct_absorption_percent": 0.0}, "ground_state": {"method": "r²SCAN+U+rVV10", "program": "dft", "energy_above_hull_meV_per_atom": 2, "magnetic_order": "antiferromagnetic"}, "notes_on_the_results": {"notes": ["Every transition is moved up by 1.08 eV, which makes the least direct gap 4.55 eV, as in HSE06. That is also its band gap, to within 0.02 eV.", "The transition across r²SCAN+U+rVV10's least direct gap is forbidden or nearly so: its Kane energy 2|p|²/m is under 0.01 eV. The first transition at that point whose mean Kane energy is 1 eV or more lies 1.35 eV higher.", "Some polarisation reaches 1 per μm at 4.60 eV, and at 4.87 eV all of them do, a spread of 0.27 eV. By axis, it is first reached at 4.87 eV across c and 4.60 eV along c. In between, the strongest absorption falls back to 0.51 per μm, at 4.76 eV.", "Up to 12 eV, the mean ε₂, smoothed by 0.1 eV, has peaks of 0.79 at 6.2 eV, 0.65 at 7.4 eV and 5.9 at 10.2 eV."]}, "run_times": {"this_property": ["HSE06 single point with band energies (18 atoms, 18 k-points, bands at 4 k-points, spin-polarised): 46 s on 16 vCPUs (Intel Xeon).", "r²SCAN+U+rVV10 single point with independent-particle optics (18 atoms, 144 k-points, 163 bands, k·p interpolation between the k-points, spin-polarised): 34 s on 16 vCPUs (AMD EPYC).", "r²SCAN+U+rVV10 single point with independent-particle optics (18 atoms, 144 k-points, 1 k-point for the optics, 44 empty bands, spin-polarised): 19 s on 16 vCPUs (AMD EPYC).", "Together these used 26 vCPU-minutes."]}}